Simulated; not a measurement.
{"formula": "Cd2NpI8", "space_group": "C2/m", "property": "Mössbauer parameters", "of": {"nucleus": "237Np"}, "method": {"name": "r²SCAN+rVV10", "program": "dft", "known_error": "In our tests its isomer shifts missed 6 measured ones by 6 mm/s on average, of a range of 92."}, "notes": ["The parameters are for atoms at rest. They are calculated with harder PAW data than usual. Velocities are for the γ ray of 59.54 keV. The coupling is eQVzz, for the ground level's tabulated quadrupole moment Q of +3886 mb (Stone, IAEA, INDC(NDS)-0833, 2021).", "The isomer shift is against NpAl₂, from the density at the nucleus by a straight line that is fitted to the measured shifts of 6 sites. So few sites, of which only one is in a metal, make the known error itself unsure. The one of Np(VI) was missed by 16 mm/s when it was left out of the fit. We haven't compared this nucleus's calculated couplings with measured ones.", "Spin–orbit coupling is left out, which can move the gradients at and beside Np and I. In our tests it moved some heavy elements' by next to nothing, and Bi's in Bi₂Se₃ by over half.", "The gradients are those of the magnetic state, whose order, uneven filling of the orbitals or slight distortion can give a site a gradient or an asymmetry that the structure's symmetry forbids.", "The remaining notes are on the crystal's structure and ground state.", "A partly filled 5f shell has several states in r²SCAN, and a calculation can end in one that is up to 0.1 eV per atom above the lowest, with another gap and another ranking of the magnetic orders.", "The ground state's moments on neptunium are the spins alone, without the orbital moments that spin–orbit coupling brings. The real moments on neptunium, and their order, may be quite different, or they may vanish.", "r²SCAN puts the filled 5f levels of neptunium too high and the empty ones too low, so the real gap may be much wider than r²SCAN's, as it was by 1.5 to 2 eV in our tests of three dioxides.", "r²SCAN+rVV10 can choose the wrong magnetic order, or give one to a crystal that really has none."], "caution": "The crystal's structure or ground state is in some doubt; see the notes after the results.", "values": {"sites": {"Np": {"isomer_shift_mm_per_s": 3, "quadrupole_coupling_mm_per_s": null}}}, "structure": {"cell": {"a": 15.253, "b": 8.534, "c": 7.079, "beta": 90.82}, "sites": [["Cd", "4i", 0.1771, 0, 0.606], ["Np", "2a", 0, 0, 0], ["I", "4i", 0.1751, 0, 0.205], ["I", "4i", 0.3451, 0, 0.7226], ["I", "8j", 0.0725, 0.2512, 0.7482]], "relaxed_in": "r²SCAN+rVV10", "starting_structure": "a calculated one from the Alexandria database"}, "ground_state": {"method": "r²SCAN+rVV10", "program": "dft", "energy_above_hull_meV_per_atom": 74, "magnetic_order": "antiferromagnetic", "kind_of_order_is_decided_in_this_method": false}, "notes_on_the_results": {"notes": ["At Np the calculation gives a quadrupole coupling eQVzz of ±6.84 mm/s, from Vzz = ±3.50 and η = 0.97, with Vzz in 10²¹ V/m².", "No quadrupole coupling is given as a value, since the f shell may be partly filled, and this calculation can't be relied on for which of its orbitals are filled.", "No hyperfine field is given, since at Np it usually comes mostly from the 5f electrons' orbital moment, which needs spin–orbit coupling.", "The remaining notes are on the crystal's structure and ground state.", "The ground state's band edges weren't searched for again with spin–orbit coupling, so its gap with that may be too wide."]}, "run_times": {"this_property": ["r²SCAN+rVV10 single point with electric field gradients (22 atoms, 48 k-points, spin-polarised, 800 eV cutoff): 22 min on 32 vCPUs (Intel Xeon)."]}}